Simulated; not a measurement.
{"formula": "Pd5Zn2Al", "space_group": "I4/mmm", "property": "optical response and colour of a metal", "method": {"name": "r²SCAN", "program": "dft", "known_error": "In our tests on 21 metals, its reflectance near 633 nm missed the measured one by 4 percentage points in the median, but by 19 to 28 in copper, TiN and AuAl₂, and in an earlier test by 38 in VN."}, "notes": ["The spectrum is that of independent particles, without local fields or spin–orbit coupling. The free electrons' damping isn't calculated, but taken as 0.1 eV. The transitions between bands are smeared by 0.1 eV, and their lifetimes, which would smooth peaks and dips, are left out.", "A reflectance is a flat surface's at normal incidence, and the colour is that of its mirror reflection in daylight. They and ε are means over polarisations. The film is free-standing and has that mean ε, and the sunlight is AM1.5G. The sphere is far smaller than the wavelength, and a value for a range is a mean over photon energy.", "The lowest plasmon is taken as the first energy at which ε₁ rises through zero with an ε₂ under 2, or under 5 if that zero is sharp.", "The remaining notes are on the crystal's structure and ground state.", "The crystal lies 40 meV per atom above another structure of this formula, one from Alexandria in space group Pbam."], "values": {"unscreened_plasma_energy_of_free_electrons_eV": 5.19, "least_unscreened_plasma_energy_over_polarisations_eV": 4.86, "polarisation_of_plasmon_and_onset": "along c", "lowest_plasmon_eV": null, "interband_onset_eV": null, "reflectance_percent": {"450 nm": 56, "550 nm": 62, "633 nm": 64, "650 nm": 64}, "permittivity_at_633_nm": {"ε1": -8.6, "ε2": 22}, "interband_ε2": {"0.5 eV": 42, "0.75 eV": 39, "1 eV": 30, "1.25 eV": 27, "1.5 eV": 27, "2 eV": 21, "3 eV": 9.6, "5 eV": 5.5}, "plasmonic_quality_−ε1/ε2_at_633_nm": 0.39, "colour_CIELAB": {"L*": 83, "a*": -1, "b*": 6, "C*": 6}, "sunlight_absorbed_by_an_opaque_piece_percent": 36, "daylight_through_a_10_nm_film_percent": 24, "width_of_hyperbolic_range_eV": 0.0, "absorption_of_a_small_sphere_in_water_um2_per_um3": {"400 to 700 nm": 19, "700 to 1350 nm": 4.7}, "mean_interband_ε2_from_800_to_2500_nm": 33}, "structure": {"cell": {"a": 4.048, "c": 13.888}, "sites": [["Pd", "2a", 0, 0, 0], ["Pd", "8g", 0, 0.5, 0.1314], ["Zn", "4e", 0, 0, 0.2487], ["Al", "2b", 0, 0, 0.5]], "relaxed_in": "r²SCAN", "starting_structure": "a guess, made by putting other elements into a known structure and scaling its cell"}, "ground_state": {"method": "r²SCAN", "program": "dft", "energy_above_hull_meV_per_atom": 40, "magnetic_order": "none"}, "notes_on_the_results": {"notes": ["The free electrons' plasma energy is 5.19 eV (4.9 across c and 5.8 along c). The plasmon is given for light polarised along c, where the crystal conducts best. That polarisation's ε₁ first rises through zero at 4.95 eV, but with an ε₂ of 5.0 that is too damped to count as a plasmon. That polarisation has no plasmon up to 24 eV.", "For light polarised along c, the ε₂ of the transitions between bands is already over 1 at 0.3 eV, the lowest energy that is looked at, so no onset is given.", "The absorption of a small sphere of it in water has no strong, clear peak between 0.5 and 5 eV, but rises to 66 μm² per μm³ by 5 eV. The sphere's plasmon needs ε₁ near −3.5 and a small ε₂.", "From 6.60 eV to 7.20 eV, ε₁ is negative for one polarisation and positive for another, and that is the widest of several such stretches. But to count as hyperbolic it has to be larger in size than ε₂ in both, and no such range is 0.05 eV wide. Within that stretch it comes nearest at 7.04 eV, where ε is 0.38 + 4.0i across c and −0.38 + 3.9i along c."]}, "run_times": {"this_property": ["r²SCAN single point with independent-particle optics (8 atoms, 512 k-points, 122 bands, k·p interpolation between the k-points): 2.3 min on 4 vCPUs (Intel Xeon)."]}}